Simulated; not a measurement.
{"formula": "Tl3Nd2ErSe6", "space_group": "C2/m", "property": "refractive index and optical absorption", "method": {"name": "r²SCAN+rVV10 by independent particles, moved to HSE06's gap, without excitons, local fields, phonons or spin–orbit coupling", "program": "our DFT code", "known_error": "We have no test with 4f electrons held in the core, and in our tests on 54 other crystals with direct gaps over 1.2 eV, it missed the refractive index measured below the gap by 3% on average."}, "notes": ["If p, d or f levels of Tl form a band edge, spin–orbit coupling mixes them, which can brighten a weak or forbidden transition, though not one that parity forbids. The 4f electrons of Nd and Er are held in the core, so every transition from or to them is missing, and the real crystal can absorb light below these onsets.", "The onsets share the error of HSE06's gap. In our tests on six semiconductors with 4f electrons in the core, HSE06's gap was narrower than the measured one, mostly an edge of absorption, by 0.35 eV on average and by up to 0.6.", "Coordinates of k are in the reciprocal axes of the conventional cell.", "The remaining notes are on the crystal's structure and ground state.", "Nd and Er are calculated as trivalent, with their 4f electrons held in the core, so those moments and levels are left out. Their PAW files are pslibrary's, regenerated with an added f projector that was set by agreement with VASP.", "The gap in r²SCAN+rVV10 is typically 20 to 30% too narrow, by our tests.", "The ground state's values with spin–orbit coupling are our DFT code's without it, plus the changes that VASP finds in r²SCAN, since our DFT code can't add it with our PAW files that hold 4f electrons in the core."], "caution": "Some of these results are doubtful; see the notes after them.", "values": {"refractive_index_at_long_wavelengths": 2.74, "electronic_permittivity": 7.53, "refractive_index_at_589_nm": 3.02, "refractive_index_at_589_nm_by_polarisation": {"along b": 2.99, "along a": 2.99, "perpendicular to the ab plane": 3.07}, "birefringence_at_long_wavelengths": 0.058, "birefringence_at_589_nm": 0.076, "abbe_number": null, "onset_of_direct_absorption_at_1_per_μm_eV": 2.67, "onset_above_band_gap_eV": 1.01, "onset_of_direct_absorption_at_10_per_μm_eV": 3.38, "direct_absorption_at_589_nm_per_μm": 0, "efficiency_of_an_ideal_solar_cell_0.5_μm_thick_by_direct_absorption_percent": 5.6}, "structure": {"cell": {"a": 7.306, "b": 12.646, "c": 8.051, "beta": 107.59}, "sites": [["Tl", "2a", 0, 0, 0], ["Tl", "4g", 0, 0.3309, 0], ["Nd", "4h", 0, 0.1664, 0.5], ["Er", "2d", 0, 0.5, 0.5], ["Se", "4i", 0.2484, 0, 0.7123], ["Se", "8j", 0.2307, 0.3389, 0.7091]], "relaxed_in": "r²SCAN+rVV10", "starting_structure": "a calculated one from the Alexandria database"}, "ground_state": {"method": "r²SCAN+rVV10", "program": "our DFT code", "energy_above_hull_meV_per_atom": 4, "magnetic_order_without_4f_moments": "none"}, "notes_on_the_results": {"notes": ["Every transition is moved up by 0.28 eV, which makes the least direct gap 2.19 eV, as in HSE06. The band gap in HSE06 is 1.65 eV, and without phonons nothing is absorbed between the two.", "The transition across r²SCAN+rVV10's least direct gap, at the zone-boundary point k = (0, 0, 0.5), is weak: its Kane energy 2|p|²/m is 0.21 eV, as a mean over polarisations. The first transition at that point whose mean Kane energy is 1 eV or more lies 1.12 eV higher.", "Direct absorption that is under 1 per μm, but can still matter in a thick piece, begins at the least direct gap of 2.19 eV.", "The polarisations' onsets lie close together: their spread, from where one reaches 1 per μm to where all do, is 0.07 eV.", "Up to 9 eV, the mean ε₂, smoothed by 0.1 eV, has peaks of 15 at 4.7 eV and 3.3 at 8.1 eV.", "The mean index rises by 0.2800 from 656 to 486 nm, for an Abbe number of 7.2, which doesn't count, since the crystal absorbs at or near those wavelengths.", "Sunlight (AM1.5G) offers 23.9 mA/cm² above the band gap of 1.65 eV, of which a film 500 nm thick on a mirror, with no reflection at its front, absorbs 4.6 by direct transitions. With only the radiative loss of a perfect absorber with that gap, a film's efficiency would be 5.6%. With so indirect a gap a real film also absorbs with a phonon's help, as silicon does, and could be far more efficient.", "Spin–orbit coupling, which is left out, narrows the least direct gap by an estimated 0.15 eV, and may move the onsets by as much. The absorption at 589 nm could then be much stronger."]}, "run_times": {"this_property": ["Our DFT code, HSE06 single point with band energies (12 atoms, 45 k-points, bands at 8 k-points): 10 min on 16 vCPUs (Intel Xeon).", "Our DFT code, r²SCAN+rVV10 single point with independent-particle optics (12 atoms, 48 k-points, 162 bands, k·p interpolation between the k-points): 3.0 min on 4 vCPUs (Intel Xeon).", "Our DFT code, r²SCAN+rVV10 single point with independent-particle optics (12 atoms, 48 k-points, 1 k-point for the optics, 38 empty bands): 56 s on 4 vCPUs (Intel Xeon).", "Together these used 2.9 vCPU-hours."]}}